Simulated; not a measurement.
{"formula": "Ag2CuTaS4", "space_group": "Pmn2_1", "property": "lattice thermal conductivity", "of": {"temperature_K": 300}, "method": {"name": "the phonons' Boltzmann equation with three-phonon, four-phonon and isotope scattering, and wave-like tunnelling between branches, on forces from r²SCAN", "program": "The DFT code, phono3py 4.13 and FourPhonon 1.3, with our own scripts for the force constants", "known_error": "In our test of r²SCAN near 300 K on 7 crystals with such strongly damped phonons, it was typically a factor of 1.4 from the measured value, and mostly too low."}, "notes": ["Ag and Cu are ordered here on sites with like surroundings, over which a real sample may mix them at random. The conductivity is the ordered model's. Scattering by disorder is left out, so the disordered alloy's may be several times lower, above all where it mixes unlike masses.", "The conductivity is a mean over directions, for the perfect lattice as it is at 0 K, whether or not that survives to this temperature.", "The force constants were fitted to the forces in 86 randomly displaced supercells, with Born charges found by perturbation theory with r²SCAN.", "The strongest bonds set the cubic forces' share, which says little of a loosely held atom.", "The carriers' medians are weighted by the heat that each mode carries, and that of the free path needn't be the product of the other two. These medians follow whichever modes still carry the heat, so more scattering can raise them.", "Branches are counted from the lowest at each wavevector.", "The phonons' mesh has 441 wavevectors, and a listed mode's share of the heat is that of all its equivalent wavevectors together. The modes nearest Γ also stand for the longer waves that the mesh misses, so their shares, and those of the lowest frequencies, depend on the mesh. The four-phonon rates are sampled at random, so the lifetime and share of a mode that is scattered mostly that way can be far off.", "Tunnelling between branches is in the conductivity, and is left out of the shares of the heat and of the medians.", "Wavevectors q are in the reciprocal axes of the conventional cell.", "The values leave out spin–orbit coupling.", "The remaining notes are on the crystal's structure and ground state.", "r²SCAN puts Cu's and Ag's filled d levels too high, so such a compound's gap is typically 0.6 to 1.1 eV too narrow, and can close."], "caution": "Some of these results are doubtful; see the notes after them.", "structure": {"cell": {"a": 7.599, "b": 6.883, "c": 6.627}, "sites": [["Ag", "4b", 0.2477, 0.183, 0], ["Cu", "2a", 0, 0.6635, 0.0159], ["Ta", "2a", 0, 0.333, 0.5264], ["S", "2a", 0, 0.3676, 0.1848], ["S", "2a", 0, 0.6333, 0.6731], ["S", "4b", 0.2473, 0.8293, 0.1214]], "relaxed_in": "r²SCAN", "starting_structure": "a calculated one from the Alexandria database"}, "values": {"conductivity_W_per_m_K": 0.56, "conductivity_by_axis_W_per_m_K": {"a": 0.63, "b": 0.41, "c": 0.62}, "isotopically_pure_conductivity_W_per_m_K": 0.56, "conductivity_in_100_nm_grains_W_per_m_K": 0.47, "conductivity_by_axis_within_one_100_nm_grain_W_per_m_K": {"a": 0.53, "b": 0.34, "c": 0.55}, "frequency_below_which_heat_is_carried_in_100_nm_grains_cm-1": {"50%": 25, "90%": 103}, "percent_of_heat_by_the_lowest_three_branches_in_100_nm_grains": 55, "lattice_thermal_diffusivity_mm2_per_s": 0.32, "isochoric_heat_capacity_MJ_per_m3_K": 1.76, "heat_carriers": {"median_free_path_nm": 13, "median_speed_km_per_s": 1.3, "median_lifetime_ps": 8.3, "percent_of_heat_capacity_that_carries_half_the_heat": 0.53}, "frequency_below_which_heat_is_carried_cm-1": {"50%": 22, "90%": 94}, "percent_of_heat_by_frequency_cm-1": {"0 to 20": 41, "20 to 40": 28, "40 to 60": 9, "60 to 80": 6, "80 to 100": 8, "100 to 120": 2, "120 to 140": 0, "140 to 160": 0, "160 to 180": 0, "180 to 200": 1, "over 200": 5}, "percent_of_heat_by_branch": {"1": 24, "2": 30, "3": 9, "4": 4, "5": 2, "6": 1, "7 to 48": 30}, "modes_that_carry_the_most_heat": [{"branch": 2, "at": "q = (1/7, 0, 0)", "equivalent_wavevectors": 2, "frequency_cm-1": 10, "speed_km_per_s": 1.5, "lifetime_ps": 71, "percent_of_heat": 3.9}, {"branch": 3, "at": "q = (1/7, 0, 0)", "equivalent_wavevectors": 2, "frequency_cm-1": 22, "speed_km_per_s": 3.0, "lifetime_ps": 16, "percent_of_heat": 3.5}, {"branch": 2, "at": "q = (1/7, 1/7, 0)", "equivalent_wavevectors": 4, "frequency_cm-1": 14, "speed_km_per_s": 1.5, "lifetime_ps": 35, "percent_of_heat": 3.3}, {"branch": 2, "at": "q = (0, 1/7, 0)", "equivalent_wavevectors": 2, "frequency_cm-1": 10, "speed_km_per_s": 1.5, "lifetime_ps": 52, "percent_of_heat": 3.2}, {"branch": 2, "at": "q = (1/7, 0, 1/9)", "equivalent_wavevectors": 4, "frequency_cm-1": 16, "speed_km_per_s": 1.7, "lifetime_ps": 24, "percent_of_heat": 2.8}, {"branch": 2, "at": "q = (1/7, 1/7, 1/9)", "equivalent_wavevectors": 8, "frequency_cm-1": 17, "speed_km_per_s": 1.5, "lifetime_ps": 17, "percent_of_heat": 2.8}, {"branch": 1, "at": "q = (1/7, 0, 1/9)", "equivalent_wavevectors": 4, "frequency_cm-1": 11, "speed_km_per_s": 1.4, "lifetime_ps": 31, "percent_of_heat": 2.5}, {"branch": 2, "at": "q = (0, 1/7, 1/9)", "equivalent_wavevectors": 4, "frequency_cm-1": 14, "speed_km_per_s": 1.7, "lifetime_ps": 20, "percent_of_heat": 2.4}], "heat_capacity_weighted_anharmonic_linewidth_percent_of_frequency": 6.2, "cubic_forces_at_classical_thermal_displacements_percent_of_harmonic": 22, "four_phonon_percent_of_heat_carrying_phonons_scattering": 28, "tunnelling_percent_of_conductivity": 25}, "ground_state": {"method": "r²SCAN", "program": "dft", "energy_above_hull_meV_per_atom": 30, "magnetic_order": "none"}, "notes_on_the_results": {"notes": ["The conductivity would be 39% higher without four-phonon scattering, and unchanged in the relaxation-time approximation.", "Our own correction for the longest sound waves, which phono3py's mesh samples poorly, gives 13% of the conductivity.", "The grains' walls are taken to scatter every phonon. The conductivity in grains includes 0.14 W/(m K) of tunnelling, which was calculated again with the walls' scattering added to the modes' widths. The values by axis within one grain include tunnelling.", "Tunnelling isn't calculated again for the mean values without four-phonon scattering and with one isotope of each element, but is held at 0.14 W/(m K).", "By the fitted force constants, the lowest optical mode at Γ is 28 cm⁻¹, with 89% of its kinetic energy on Ag and 11% on S; and the lowest mode of the waves that double the cell, at q = (0, 1/2, 0), is 19 cm⁻¹, moving the atoms mostly along a, with 48% of its kinetic energy on Ag, 23% on Ta, 18% on S and 11% on Cu. Under 40 cm⁻¹ the fit can be off by tens of cm⁻¹, and can hide a weak instability. A mode can be low because its atoms are heavy, so these shares needn't show which atom is held most loosely.", "At 300 K its phonons are strongly damped. Heat then also shifts their frequencies, which is left out, and can change the value by a third or more.", "A separate calculation of its harmonic spectrum, by frozen waves, found no imaginary mode at its own wavevectors."]}, "run_times": {"this_property": ["Drawing of randomly displaced supercells: 2 s on 4 vCPUs (Intel Xeon).", "r²SCAN single point, 90 runs: from 7 s (48 atoms, 2×2×2 k-mesh) to 47 s (80 atoms, 2×2×2 k-mesh) on 16 vCPUs, summing to 28 min.", "r²SCAN DFPT permittivity and Born charges with their ground state (16 atoms, 48 k-points, further k-points of its own for the field's response): 40 s on 16 vCPUs (Intel Xeon).", "phono3py and FourPhonon, phonon Boltzmann transport with three-phonon scattering and randomly sampled four-phonon processes, after a fit of force constants to given forces (16 atoms, 441 three-phonon q-points): 3.4 min on 16 vCPUs (AMD EPYC).", "Together these used 8.6 vCPU-hours."]}}